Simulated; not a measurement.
{"formula": "LiGa(NH2)4", "space_group": "P2_1", "property": "lattice thermal conductivity", "of": {"temperature_K": 300}, "method": {"name": "the phonons' Boltzmann equation by relaxation times, with three-phonon and isotope scattering, and wave-like tunnelling between branches, on forces from r²SCAN+rVV10", "program": "The DFT code and phono3py 4.13, with our own scripts for the force constants", "known_error": "In our tests near 300 K, some in PBEsol, crystals that were too anharmonic for this method or had imaginary modes came out at 0.3 to 4 times the measured value."}, "notes": ["The crystal is taken as perfectly ordered, and any mixing of its elements on one kind of site, as in a solid solution, would usually lower the conductivity, and greatly if their masses differ widely.", "Hydrogen's zero-point motion is large, and its effect on the force constants is left out. An element's sites are numbered in the order in which the structure lists them.", "Wavevectors q are in the reciprocal axes of the conventional cell.", "The remaining notes are on the crystal's structure and ground state.", "The gap in r²SCAN+rVV10 is typically 20 to 30% too narrow, by our tests."], "caution": "Some of these results are doubtful; see the notes after them.", "structure": {"cell": {"a": 5.834, "b": 7.285, "c": 5.741, "beta": 103.85}, "sites": [["Li", "2a", 0.1173, 0, 0.3934], ["Ga", "2a", 0.3777, 0.2773, 0.65], ["N", "2a", 0.2382, 0.4879, 0.7594], ["N", "2a", 0.2409, 0.0613, 0.7626], ["N", "2a", 0.2459, 0.2539, 0.3113], ["N", "2a", 0.2841, 0.7793, 0.2825], ["H", "2a", 0.158, 0.0986, 0.8925], ["H", "2a", 0.113, 0.3463, 0.2558], ["H", "2a", 0.2484, 0.4864, 0.9386], ["H", "2a", 0.2206, 0.6612, 0.3386], ["H", "2a", 0.2147, 0.7814, 0.1019], ["H", "2a", 0.3191, 0.6066, 0.7314], ["H", "2a", 0.3726, -0.0228, 0.8502], ["H", "2a", 0.359, 0.2694, 0.2037]], "relaxed_in": "r²SCAN+rVV10", "starting_structure": "a calculated one from the Materials Project"}, "values": {"conductivity_W_per_m_K": null}, "ground_state": {"method": "r²SCAN+rVV10", "program": "dft", "energy_above_hull_meV_per_atom": 6, "magnetic_order": "none"}, "notes_on_the_results": {"notes": ["The conductivity isn't settled, since the fitted force constants give imaginary phonons, among them one of 15i cm⁻¹ at q = (0, 0, 1/2) (in the Brillouin zone of P2_1), with 46% of its kinetic energy on Ga, 27% on N (10% on N1) and 22% on H, so the crystal may be unstable at 0 K in this method, though the error from the fit or the k-points can be as large in a soft mode.", "With the imaginary modes simply left out, phono3py gives 3.1 W/(m K) at 300 K, as a mean over directions, with principal values from 2.7 to 3.8. That is by relaxation times and tunnelling, and without four-phonon scattering. It may be far off, and counts as no value. In our test in DFT, five real crystals with modes of up to 110i cm⁻¹ came out at 0.3 to 1.9 times their measured conductivities.", "In its harmonic spectrum, by frozen waves, a mode at Γ or on the zone's boundary is too soft, beside the calculation's noise, to be sure of its frequency or that it's real.", "The remaining notes are on the crystal's structure and ground state.", "The crystal lies 6 meV per atom above another structure of this formula, one from the Materials Project in space group P2_1/c."]}, "run_times": {"this_property": ["Drawing of randomly displaced supercells: 6 s on 4 vCPUs (AMD EPYC).", "r²SCAN+rVV10 single point, 146 runs: from 5 s (84 atoms, 4 k-points) to 15 s (140 atoms, 6 k-points) on 16 vCPUs (AMD EPYC), summing to 22 min.", "r²SCAN DFPT permittivity and Born charges with their ground state (28 atoms, 40 k-points, further k-points of its own for the field's response): 22 s on 16 vCPUs (AMD EPYC).", "phono3py, harmonic phonons, after a fit of force constants to given forces (28 atoms, 175 q-points): 19 min on 32 vCPUs (AMD EPYC).", "phono3py, phonon Boltzmann transport by relaxation times with three-phonon scattering, after a fit of force constants to given forces (28 atoms, 175 q-points): 20 min on 32 vCPUs (AMD EPYC).", "Together these used 26 vCPU-hours."]}}